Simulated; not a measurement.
{"formula": "CsMgAsS3", "space_group": "P2_1/m", "property": "refractive index and optical absorption", "method": {"name": "r²SCAN+rVV10 by independent particles, moved to HSE06's gap, without excitons, local fields, phonons or spin–orbit coupling", "program": "dft", "known_error": "In our tests on 54 crystals with direct gaps over 1.2 eV, it missed the refractive index measured below the gap by 3% on average, while Abbe numbers were about a quarter too high, and absorption near the edge was often only half the measured."}, "notes": ["Local fields would lower the index and the absorption most for light polarised perpendicular to its layers. In our tests on four layered semiconductors, that index less the one within the layers was 0.2 to 0.6 too high, so a large birefringence may be half the real one, and a small one many times too small or of the wrong sign.", "The onsets share the error of HSE06's gap. In our tests on 150 semiconductors to which it gave 1 to 4 eV, HSE06 missed the measured gap by 0.3 eV on average, and was up to about 1 eV too narrow in ionic ones.", "Coordinates of k are in the reciprocal axes of the conventional cell.", "The remaining notes are on the crystal's structure and ground state.", "The gap in r²SCAN+rVV10 is typically 20 to 30% too narrow, by our tests."], "structure": {"cell": {"a": 8.985, "b": 3.944, "c": 10.088, "beta": 112.29}, "sites": [["Cs", "2e", 0.2234, 0.25, 0.2507], ["As", "2e", 0.6643, 0.25, 0.1085], ["Mg", "2e", 0.1025, 0.25, 0.6174], ["S", "2e", 0.1442, 0.25, 0.8747], ["S", "2e", 0.5369, 0.25, 0.8703], ["S", "2e", 0.8079, 0.25, 0.4692]], "relaxed_in": "r²SCAN+rVV10", "starting_structure": "a guess, made by putting other elements into a known structure and scaling its cell"}, "values": {"refractive_index_at_long_wavelengths": 2.49, "electronic_permittivity": 6.22, "refractive_index_at_589_nm": 2.8, "refractive_index_at_589_nm_by_polarisation": {"along c": 2.34, "perpendicular to the bc plane": 2.82, "along b": 3.17}, "birefringence_at_long_wavelengths": 0.509, "birefringence_at_589_nm": 0.825, "abbe_number": null, "onset_of_direct_absorption_at_1_per_μm_eV": 2.46, "onset_above_band_gap_eV": 0.47, "onset_of_direct_absorption_at_10_per_μm_eV": 2.87, "direct_absorption_at_589_nm_per_μm": 0, "efficiency_of_an_ideal_solar_cell_0.5_μm_thick_by_direct_absorption_percent": 10.0}, "ground_state": {"method": "r²SCAN+rVV10", "program": "dft", "energy_above_hull_meV_per_atom": 124, "magnetic_order": "none"}, "notes_on_the_results": {"notes": ["Every transition is moved up by 0.50 eV, which makes the least direct gap 2.46 eV, as in HSE06. The band gap in HSE06 is 1.99 eV, and without phonons nothing is absorbed between the two.", "The transition across r²SCAN+rVV10's least direct gap, at the zone-boundary point k = (0.5, 0, 0), is weak: its Kane energy 2|p|²/m is 0.91 eV, as a mean over polarisations. The first transition at that point whose mean Kane energy is 1 eV or more lies 0.67 eV higher.", "Some polarisation reaches 1 per μm at 2.46 eV, and at 3.08 eV all of them do, a spread of 0.62 eV. The first polarisation lies perpendicular to the bc plane and the last at 3° from c, 87° apart.", "Up to 9 eV, the mean ε₂, smoothed by 0.1 eV, has peaks of 7.2 at 3.1 eV, 8.7 at 4.3 eV, 5.1 at 7.6 eV and 5.6 at 8.2 eV.", "The mean index rises by 0.4110 from 656 to 486 nm, for an Abbe number of 4.4, which doesn't count, since the crystal absorbs at or near those wavelengths.", "Sunlight (AM1.5G) offers 14.8 mA/cm² above the band gap of 1.99 eV, of which a film 500 nm thick on a mirror, with no reflection at its front, absorbs 6.5 by direct transitions. With only the radiative loss of a perfect absorber with that gap, a film's efficiency would be 10.0%. With so indirect a gap a real film also absorbs with a phonon's help, as silicon does, and could be far more efficient."]}, "run_times": {"this_property": ["HSE06 single point with band energies (12 atoms, 36 k-points, bands at 4 k-points): 11 s on 16 vCPUs (AMD EPYC).", "r²SCAN+rVV10 single point with independent-particle optics (12 atoms, 60 k-points, 30-point k-mesh for the optics, 112 bands, k·p interpolation between the k-points): 78 s on 4 vCPUs (Intel Xeon).", "r²SCAN+rVV10 single point with independent-particle optics (12 atoms, 60 k-points, 1 k-point for the optics, 23 empty bands): 44 s on 4 vCPUs (Intel Xeon).", "Together these used 11 vCPU-minutes."]}}